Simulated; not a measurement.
{"formula": "CuIn3", "space_group": "P2_1/m", "property": "orbital make-up of the electronic states", "method": {"name": "r²SCAN, with Löwdin's projections of the states", "program": "our DFT code", "known_error": "In our tests on 61 crystals, our DFT code and VASP agreed within 0.05 eV on a centre and 1 point on a share nine times in ten, but another choice of orbitals often changes a share by 10 to 60% of itself, and typically moves a centre by 0.1 eV, or by 0.3 for an early metal's d and 0.7 for a metal's p."}, "notes": ["Our DFT code projects the states on free atoms' orbitals, made orthogonal by Löwdin's method, and our own script averages over energy, so counts and shares are approximate.", "A shell's centre is the mean energy of the middle 80% of its filled states, over all its element's atoms, and its marks are the means around their 10% and 90% points. Its count includes its share of the bonds, so a formally empty shell has one too.", "Energies are from the Fermi level, and states are counted down to −12 eV, or −17 for In 5s and In 5p. A shell may have gaps between its marks, so its centre is a mean and needn't be a level. Weight in a distant band can pull a mark far out, and the centre too.", "Densities of states are of both spins, and are converged to about 5%, except beside narrow peaks and in dips. Those at the Fermi level are averaged over about 0.1 eV, so beside a steep edge they take in its tail.", "The rest of the states lies in shells that aren't named, such as most elements' outer s, or in no orbital, as between the atoms. Most metals' empty p shells aren't projected on, so their neighbours' counts and shares take in part of that weight.", "These states are calculated without spin–orbit coupling, which would split In 5p."], "caution": "The crystal's structure or ground state is in some doubt; see the notes after the results.", "structure": {"cell": {"a": 4.27, "b": 7.928, "c": 5.495, "beta": 111.97}, "sites": [["Cu", "2e", 0.2168, 0.25, 0.4407], ["In", "2e", 0.9485, 0.25, 0.8891], ["In", "4f", 0.3558, 0.5483, 0.7109]], "relaxed_in": "r²SCAN", "starting_structure": "a calculated one from the Alexandria database"}, "values": {"filled_shells": {"Cu 3d": {"electrons_per_atom": 9.7, "centre_eV": -3.46, "lower_mark_eV": -4.1, "upper_mark_eV": -2.7}, "In 5s": {"electrons_per_atom": 1.2, "centre_eV": -5.08, "lower_mark_eV": -8.9, "upper_mark_eV": -1.1}, "In 5p": {"electrons_per_atom": 1.9, "centre_eV": -3.75, "lower_mark_eV": -8.0, "upper_mark_eV": -0.7}}, "states_at_the_fermi_level_per_eV_per_atom": 0.39, "mean_states_per_eV_per_atom_in_ranges_from_the_fermi_level": {"−1.5 to 0 eV": 0.36, "−0.3 to 0 eV": 0.36, "0 to 0.3 eV": 0.39, "0 to 1.5 eV": 0.39}, "shares_at_the_fermi_level_percent": {"In 5p": 58, "In 5s": 28, "Cu 3d": 6, "the rest": 8}, "states_at_the_fermi_level_per_eV_per_atom_of_its_element": {"Cu 3d": 0.092, "In 5s": 0.15, "In 5p": 0.3}}, "ground_state": {"method": "r²SCAN", "program": "our DFT code", "energy_above_hull_meV_per_atom": 75, "magnetic_order": "none"}, "notes_on_the_results": {"notes": ["Within 1.5 eV of the Fermi level the density of states, per eV and atom and averaged over about 0.1 eV, is highest (0.47) at the lower end of that range. Within 1.5 eV of the Fermi level it is lowest (0.29) at −0.50 eV.", "The remaining notes are on the crystal's structure and ground state.", "Learned potentials relaxed some other structures of this formula and put them higher, and DFT didn't calculate them, so one may still be lower."]}, "run_times": {"this_property": ["Our DFT code, r²SCAN single point with density of states (8 atoms, 315 k-points, 1,989-point k-mesh for the density of states): 34 s on 16 vCPUs (AMD EPYC)."]}}